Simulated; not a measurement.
{"formula": "C9H5CrNO4", "space_group": "P2_1/c", "property": "Bader charges", "method": {"name": "r²SCAN+rVV10, with Bader's analysis of the density", "program": "our DFT code", "known_error": "In our tests on over 100 crystals, our DFT code's and VASP's mean charges of an element differed by 0.01 e in the median, and by about 0.3 e at most, in perchlorates, where our DFT code's match a calculation with all the electrons."}, "notes": ["Sites are numbered by element in the order of the structure's list, and are given only where an element's atoms differ by 0.05 e or more.", "A Bader charge is not an oxidation state: in a salt it's usually smaller, and in an alloy it also counts how the atoms share the space.", "Our own script averages the atoms' charges, and gives any maximum of the density on a bond between two like atoms of a non-metal or metalloid to those atoms."], "caution": "The crystal's structure or ground state is in some doubt; see the notes after the results.", "values": {"mean_charges_e": {"N": -1.33, "H": 0.1, "Cr": 1.4, "C": 0.48, "O": -1.21}, "charges_of_unlike_sites_e": {"C1": -0.02, "C2": 0.0, "C3": 0.52, "C4": 0.01, "C5": 0.52, "C6": 0.85, "C7": 0.88, "C8": 0.93, "C9": 0.59, "O1": -1.22, "O2": -1.23, "O3": -1.22, "O4": -1.18}, "mean_basin_volumes_Å3": {"N": 11.6, "H": 6.0, "Cr": 8.0, "C": 9.8, "O": 17.5}}, "structure": {"cell": {"a": 8.034, "b": 8.649, "c": 12.199, "beta": 91.98}, "sites": [["N", "4e", 0.229, 0.0442, 0.4038], ["H", "4e", 0.0557, 0.6007, 0.828], ["H", "4e", 0.1303, 0.6673, 0.5582], ["H", "4e", 0.1807, 0.5813, 0.1518], ["H", "4e", 0.1619, 0.1018, 1.0066], ["H", "4e", 0.4654, 0.1627, 0.9863], ["Cr", "4e", 0.4415, 0.5935, 0.8856], ["C", "4e", 0.0283, 0.7469, 0.5693], ["C", "4e", 0.0574, 0.6123, 0.1215], ["C", "4e", 0.074, 0.0108, 0.367], ["C", "4e", 0.1318, 0.2107, 0.9672], ["C", "4e", 0.2584, 0.1826, 0.4509], ["C", "4e", 0.3331, 0.7257, 0.3613], ["C", "4e", 0.3653, 0.1656, 0.6706], ["C", "4e", 0.3974, 0.5524, 0.7389], ["C", "4e", 0.4325, 0.2154, 0.48], ["O", "4e", 0.2458, 0.211, 0.7103], ["O", "4e", 0.2647, 0.6081, 0.3498], ["O", "4e", 0.3665, 0.5343, 0.6466], ["O", "4e", 0.4533, 0.6182, 0.0543]], "relaxed_in": "r²SCAN+rVV10", "starting_structure": "a measured one from the Crystallography Open Database"}, "ground_state": {"method": "r²SCAN+rVV10", "program": "our DFT code", "energy_above_hull_meV_per_atom": 393, "magnetic_order": "none"}, "notes_on_the_results": {"notes": ["The basins leave out 2% of the cell, where the density is under 0.001 electrons per bohr³.", "The remaining notes are on the crystal's structure and ground state.", "Its volume ends 8% smaller than in the measured structure from which it began. The calculation leaves out thermal and zero-point expansion.", "In our tests on crystals of molecules, so narrow a gap in r²SCAN+rVV10 was typically 25 to 40% narrower than HSE06's."]}, "run_times": {"this_property": ["Our DFT code, r²SCAN+rVV10 single point with Bader charges (80 atoms, 60 k-points): 40 s on 16 vCPUs (AMD EPYC)."]}}